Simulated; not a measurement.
{"formula": "Fe2Ni7", "space_group": "P-31m", "property": "relaxed structure and formation energy", "method": {"name": "r²SCAN", "program": "dft", "known_error": "On magnetic metals in our tests, it missed measured formation enthalpies by 0.08 eV per atom and volumes by 2% on average. Its competing phases and elements may have used one too. Put on one zero, their energies agreed within 0.13 meV per atom in nine of ten, but about one magnetic run in fifty ended in another state."}, "notes": ["A learned potential took the relaxation's first steps, and DFT finished it. No distortion of lower symmetry was looked for, except any that an order of spins or orbitals brings, so the crystal may be unstable against one.", "The hull is built from a list of measured and predicted phases of these elements, in the same method. Most of those were relaxed by a learned potential and then loosely by DFT, which in a few left the potential's cell as it was.", "In our tests the cohesive energies of 22 transition metals missed by 0.4 eV per atom on average, and a compound carries its elements' errors in proportion.", "The states at the Fermi level are averaged over about 0.1 eV.", "A label such as Ni1 counts that element's sites, in the structure's order.", "The formation energy is relative to ferromagnetic bcc Fe and ferromagnetic fcc Ni.", "Our list of phases has no other structure of this formula, so none was compared.", "r²SCAN puts the magnetic metals Cr, Fe and Co too low in energy beside many of their compounds, so one that has been made can seem unstable, most of all where that element is among its competing phases. In our tests, the formation energies of CoSb, Co₂P, Zr₂Co, HfCo₂, FeGe, FeSi and Cr₃Si lay about 0.1 to 0.2 eV per atom above measured ones, but those of Pt's alloys with Cr or Fe (CrPt₃, FePt, FePt₃ and Fe₃Pt) lay about as far below.", "r²SCAN can give a metal moments that are too large, or that the real one lacks, and can choose the wrong order."], "values": {"formation_energy_eV_per_atom": -0.037, "energy_above_hull_meV_per_atom": 79, "cohesive_energy_eV_per_atom": 4.69, "band_gap_eV": 0.0, "states_at_fermi_level_per_eV_per_atom": 0.78, "unenhanced_sommerfeld_coefficient_mJ_per_K2_per_mol_of_atoms": 1.85, "density_g_per_cm3": 8.91, "volume_Å3_per_atom": 10.82, "magnetic_order": "ferromagnetic", "kind_of_order_is_decided_in_this_method": true, "net_moment_μB_per_formula_unit": 10.71, "dimensions_of_bonding": 3, "is_polar": false, "nearest_neighbours_Å": {"Fe–Ni": 2.47, "Ni–Ni": 2.47}, "neighbours": {"Fe": "9 Ni (6 at 2.47 and 3 at 2.49 Å) and 3 Fe at 2.49 Å [cuboctahedron]", "Ni1": "6 Ni at 2.48 Å and 6 Fe at 2.49 Å [cuboctahedron]", "Ni2": "2 Fe at 2.47 Å and 10 Ni at 2.47 to 2.51 Å [cuboctahedron]"}, "lowest_mixture_of_other_formulas": [{"formula": "FeNi3", "space_group": "Pm-3m", "share_of_atoms": 0.8, "formation_energy_eV_per_atom": -0.13, "structure_is_from": "the Materials Project"}, {"formula": "FeNi8", "space_group": "I4/mmm", "share_of_atoms": 0.2, "formation_energy_eV_per_atom": -0.06, "structure_is_from": "Alexandria"}], "energy_above_that_mixture_meV_per_atom": 79}, "structure": {"cell": {"a": 4.307, "c": 6.06}, "sites": [["Fe", "2c", "1/3", "2/3", 0], ["Ni", "1a", 0, 0, 0], ["Ni", "6k", 0.3368, 0, 0.332]], "relaxed_in": "r²SCAN", "before_relaxation": {"source": "a calculated one from the Alexandria database", "space_group": "P-31m", "cell": {"a": 4.337, "c": 6.11}, "sites": [["Fe", "2c", "1/3", "2/3", 0], ["Ni", "1a", 0, 0, 0], ["Ni", "6k", 0.3362, 0, 0.3318]]}}, "notes_on_the_results": {"notes": ["The relaxed crystal is itself among the listed phases, one from Alexandria."]}, "run_times": {"relaxation_and_ground_state": ["The learned potential PET-OMat, first guess at the structure, which DFT may not use (9 atoms): 7 s on 4 vCPUs (AMD EPYC).", "r²SCAN single point, 7 runs (9 atoms): from 7 s (81 k-points, spin-polarised) to 44 s (567 k-points, spin-polarised, light settings) on 4 vCPUs (AMD EPYC), summing to 2.4 min.", "r²SCAN single point, 10 runs (spin-polarised): from 7 s (9 atoms, 1,152 k-points) to 57 s (36 atoms, 300 k-points) on 16 vCPUs (AMD EPYC), summing to 4.3 min.", "r²SCAN relaxation, 2 runs (9 atoms, spin-polarised, 5 steps): 16 s (384 k-points) and 1.8 min (1,152 k-points) on 4 vCPUs.", "r²SCAN relaxation, 3 runs (spin-polarised, 5 steps): from 17 s (18 atoms, 192 k-points) to 39 s (36 atoms, 147 k-points) on 16 vCPUs (AMD EPYC), summing to 86 s.", "r²SCAN single point, with its SCF unconverged (9 atoms, 567 k-points, spin-polarised, light settings): 3.4 min on 4 vCPUs (AMD EPYC).", "r²SCAN single point (9 atoms, 567 k-points, spin-polarised, light settings): 46 s on 16 vCPUs (AMD EPYC).", "r²SCAN single point with band energies (9 atoms, 1,152 k-points, bands at 275 k-points, spin-polarised): 33 s on 4 vCPUs (AMD EPYC 9R45).", "Together these used 2.3 vCPU-hours."]}}